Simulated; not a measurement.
{"formula": "Mg2Rh5SnB2", "space_group": "P4/mbm", "property": "Mössbauer parameters", "of": {"nucleus": "119Sn"}, "method": {"name": "r²SCAN", "program": "dft", "known_error": "In our tests its isomer shifts missed 27 measured ones by 0.12 mm/s on average, and its splittings were typically a quarter off, and too large for tin(II)."}, "notes": ["The parameters are for atoms at rest. Velocities are for the γ ray of 23.87 keV. The splitting has the sign of eQVzz, for the excited level's tabulated quadrupole moment Q of −132 mb (Stone, IAEA, INDC(NDS)-0833, 2021).", "The isomer shift is against CaSnO₃ or SnO₂, from the density at the nucleus by a straight line that is fitted to the measured shifts of 27 sites. How well it ranks similar crystals hasn't been tested.", "Spin–orbit coupling is left out, which can move the gradients at and beside Sn. In our tests it moved some heavy elements' by next to nothing, and Bi's in Bi₂Se₃ by over half."], "structure": {"cell": {"a": 9.529, "c": 2.963}, "sites": [["Mg", "4g", 0.1756, 0.6756, 0], ["Rh", "2c", 0, 0.5, 0.5], ["Rh", "8j", 0.0723, 0.2223, 0.5], ["Sn", "2a", 0, 0, 0], ["B", "4g", 0.378, 0.878, 0]], "relaxed_in": "r²SCAN", "starting_structure": "a calculated one from the Alexandria database"}, "values": {"sites": {"Sn": {"isomer_shift_mm_per_s": 1.35, "quadrupole_splitting_mm_per_s": -1.09, "Vzz_1e21_V_per_m2": 13.2, "asymmetry": 0, "Vzz_axis": "along c (towards a neighbouring Sn)"}}}, "ground_state": {"method": "r²SCAN", "program": "dft", "energy_above_hull_meV_per_atom": 0, "magnetic_order": "none"}, "notes_on_the_results": {"notes": ["By Löwdin's projections, Sn's valence shell holds 1.26 s and 2.91 p electrons, of which the p orbital along the axis of Vzz holds 0.81 electrons, and the two across it 1.05 each on average. These counts move charge from anions to cations, so they compare only between sites with like neighbours, and to about 0.03 electron. In our tests such counts followed large changes of a gradient, but not always those of about 10%. In a few test crystals an s electron was worth about +3.6 mm/s of shift, and a p electron −0.4."]}, "run_times": {"this_property": ["r²SCAN single point with electric field gradients, 2 runs (20 atoms): 15 s (324 k-points) and 23 s (700 k-points) on 16 vCPUs (AMD EPYC).", "r²SCAN single point (20 atoms, 324 k-points): 19 s on 16 vCPUs (AMD EPYC).", "Together these used 15 vCPU-minutes."]}}